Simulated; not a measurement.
{"property": "core-level binding energies and their shifts (XPS)", "surface": "dried amorphous SiO₂, with strained, exposed Si and 1.4 free OH per nm²", "species": "SiHCl3 (trichlorosilane), after a reaction on the surface. It is split into Cl3Si (bonded to the surface's O) and H (bonded to the surface's Si). Within the adsorbate 1 Si–H bond opened. Within the slab 1 Si–O bond opened and 1 Si–O bond formed.", "series": ["Core levels of the products of the adsorption of the chlorosilanes on dried amorphous SiO₂, with strained, exposed Si and 1.4 free OH per nm², changing the number of Cl", "Core levels of the products of the adsorption of SiHCl3 on amorphous SiO₂, changing how the surface is ended"], "slab": "The slab was cut from a glass that the learned potential PET-MAD-S 1.6 quenched from the melt, and that r²SCAN+rVV10 relaxed to zero stress. Its lower part is held, and the cut bonds there are capped with H or OH. That potential chose which silanols to condense, and annealed the top, and r²SCAN+rVV10 then chose among several forms. Here its cell has 58 O, 30 Si, 9 H and 3 Cl in all, on 1.45 nm², which makes 0.69 of the added species per nm². This is one patch of 1.5 nm² of one glass, whose sites differ from each other and from other patches'. It has strained small rings, and hollows about 5 Å deep. Its two silanols are a vicinal pair, with no hydrogen bond. One top Si is strongly flattened, and may be unusually reactive. The clean face is metastable, as a rearranged form of a slab of 95 atoms lies about 2.4 eV lower in r²SCAN+rVV10.", "definition": "A binding energy is the energy that takes one electron out of that atom's core shell, with the other electrons relaxed and the nuclei held, as in the main line of an X-ray photoelectron spectrum (XPS). It counts from the clean face's vacuum level, with the substrate's own lines held where they are on the clean face, as spectra are aligned in practice. A measured spectrum counts from the sample's Fermi level, and so lies several eV lower, so it's the distances between the lines here, the substrate's included, that compare with one. A shift is this line less the other, so that a positive one is a higher binding energy. Its initial-state part is the change in the depth of the shell's Kohn–Sham level without a hole, and its final-state part is the rest, which is negative where the hole is better screened. Satellites, multiplets and vibrations are left out.", "method": "Plane-wave PAW DFT in VASP 6.6.1, in r²SCAN, HSE06 and PBEsol, all on that one structure, with a cutoff of 450 eV, real-space projectors, Gaussian smearing of 0.05 eV, the Γ point, and the Coulomb kernel cut off across the vacuum. The PAW files are O, Si_GW, H and Cl_GW. Each energy is the difference of two self-consistent total energies, with and without the hole (ΔSCF). The hole is spherical and has no spin, and the rest of the core is frozen. The runs have no spin. The electron leaves the slab. Our own classical correction turns the thin slab, with a hole in every cell, into a thick solid with one hole. It treats the hole as a charge in a layered dielectric (after Komsa and Pasquarello, Phys. Rev. Lett. 110, 095505, 2013), whose permittivity is the slab's own answer to a field in r²SCAN. With a hole the bands' fillings are held, with few or no empty bands, so VASP's warnings of too few bands and of their order are expected. The energy is minimised until a step gains under 3 meV, or for at most 16 steps (twice, if those still gain over 30), in PBEsol from the ground state's orbitals, and then in each other functional from the last one's. That aims at the state which grows out of the ground state, though where the hole pulls an empty level down, electrons can drift into it. Charges are Bader's, from critic2, and count the hole's own. They're only a rough guide to a shift, since a hole makes its atom's basin swell, and the border between two atoms of one element moves easily. So a species' gain of Bader electrons overstates what the hole draws from the slab, most of all where its atom is bonded to the surface. A bond here is a distance within about 0.4 Å of the sum of two covalent radii. For H that is 0.3 Å, so a line's fragment may be named without an H that bridges to the surface.", "scale": "The calculation gives only differences, so each functional is made to match one measured line of each element, which no shift depends on: Si 2p3/2 at 107.1 eV in SiH4 gas (our estimate from the 107.3 eV that Ozaki et al., 2016 give for Si 2p, which we take for the doublet's centre); Cl 2p3/2 at 207.39 eV in HCl gas (as given by Beach, 1985); O 1s at 539.9 eV in H2O gas (as given by Ozaki et al., 2016).", "known_errors": "Our lab check was on OH, water and small molecules on oxides, half of them on TiO₂. r²SCAN missed 14 measured shifts between two lines of one element in one sample by 0.30 eV on average, or 11% of their mean size (HSE06 by 0.31 eV and PBEsol by 0.29 eV), and by 1.1 at most, and had the right sign in 14 of the 14 of 0.2 eV or more. It missed 4 distances between lines of unlike elements by 0.34 eV on average, or 0.16% (HSE06 by 0.26 eV and PBEsol by 0.53 eV), and by 0.5 at most. That met our own marks. It had no case like this one, with such a species on this sort of substrate, so these values' errors may be larger. On the molecules by which we chose the PAW files, r²SCAN's shifts differed on average from those of all-electron PySCF, whose whole core relaxes, by 0.18 eV for Si (7%; 6 molecules; 0.11 eV in the final-state part alone), 0.09 eV for Cl (3%; 7 molecules; 0.03 eV in the final-state part alone) and 0.03 eV for O (2%; 8 molecules; 0.05 eV in the final-state part alone). In tests on a few insulators and semiconductors, a line moved by 0.03 eV on average and 0.16 at most with the holes twice as far apart, at the same coverage (21 holes, in PBEsol); by 0.03 eV on average and 0.10 at most with a thicker slab (9 holes, in PBEsol); by 0.01 eV on average and 0.08 at most with a finer k-mesh (15 holes, in PBEsol); by 0.03 eV on average and 0.13 at most with a cutoff of 600 eV and exact projectors (9 holes, in r²SCAN). Between our thin slabs of one compound, the distance of the substrate's own lines from each other varies by up to about 0.4 eV (0.7 in SrTiO₃). No shift of a surface species from a free molecule was checked against measurements, and such a one also has the error of the face's vacuum level. The lines are for this coverage, and include the field of the species in the other cells. In three PBEsol tests outside metals, a quarter of the coverage moved a line by 0.14 to 0.37 eV, or 14 to 27% of the species' change to the vacuum level. A line also depends on its structure: bonds 0.02 Å shorter moved one molecule's Hf 4f by 0.22 eV.", "substrate": {"about": "Its own lines are of a hole on one atom near the clean slab's middle, which is only 5 Å under its outermost atoms, moved by their initial-state shifts to the mean of that element's atoms there.", "binding_energy_eV": {"Si 2p3/2": {"r²SCAN": 108.81, "HSE06": 108.85, "PBEsol": 108.57}, "O 1s": {"r²SCAN": 538.17, "HSE06": 538.16, "PBEsol": 538.18}}, "standard_deviation_of_those_atoms'_levels_in_r²SCAN_eV": {"Si": 0.18, "O": 0.16}, "electronic_permittivity_in_the_slab's_middle_in_r²SCAN": 2.3, "change_of_the_vacuum_level_from_the_clean_face's_in_r²SCAN_eV": 0.13}, "lines": [{"line": "Si 2p3/2", "atom": "Si1", "which_is": "Si in Cl3Si, bonded to 3 Cl, and to O of the surface", "atoms_like_it_with_itself": 1, "bond_lengths_ang": {"Cl": [2.02, 2.03, 2.04], "surface O": [1.6]}, "height_over_the_clean_face's_outermost_heavy_atom_ang": 1.6, "binding_energy_eV": {"r²SCAN": 109.32, "HSE06": 109.41, "PBEsol": 109.09}, "shifts": [{"from": "the substrate's own line", "eV": {"r²SCAN": 0.51, "HSE06": 0.56, "PBEsol": 0.52}, "initial-state_part_in_r²SCAN_eV": 0.72, "final-state_part_in_r²SCAN_eV": -0.21}, {"from": "free SiHCl3's Si bonded to H and 3 Cl", "eV": {"r²SCAN": -0.22, "HSE06": -0.2, "PBEsol": -0.29}, "initial-state_part_in_r²SCAN_eV": 0.38, "final-state_part_in_r²SCAN_eV": -0.6}], "in_r²SCAN": {"bader_charge_without_and_with_the_hole_e": [3.0, 2.68], "species'_gain_of_bader_electrons_with_the_hole": 0.22, "correction_for_the_hole's_images_already_included_eV": 2.53}}, {"line": "Cl 2p3/2", "atom": "Cl2", "which_is": "Cl in Cl3Si, bonded to Si", "atoms_like_it_with_itself": 3, "bond_lengths_ang": {"Si": [2.02]}, "height_over_the_clean_face's_outermost_heavy_atom_ang": 2.6, "binding_energy_eV": {"r²SCAN": 206.04, "HSE06": 206.06, "PBEsol": 206.01}, "shifts": [{"from": "free SiHCl3's Cl bonded to Si", "eV": {"r²SCAN": -0.56, "HSE06": -0.53, "PBEsol": -0.58}, "initial-state_part_in_r²SCAN_eV": -0.04, "final-state_part_in_r²SCAN_eV": -0.52}], "in_r²SCAN": {"bader_charge_without_and_with_the_hole_e": [-0.73, 0.05], "species'_gain_of_bader_electrons_with_the_hole": 0.08, "range_of_the_like_atoms'_initial-state_shifts_from_this_one_eV": [0.0, 0.07], "correction_for_the_hole's_images_already_included_eV": 2.59}}, {"line": "O 1s", "atom": "O3", "which_is": "surface O bonded to Si, and to Si of the species", "atoms_like_it_with_itself": 1, "bond_lengths_ang": {"Si": [1.63], "species Si": [1.6]}, "height_over_the_clean_face's_outermost_heavy_atom_ang": 0.0, "binding_energy_eV": {"r²SCAN": 538.09, "HSE06": 538.08, "PBEsol": 538.09}, "shifts": [{"from": "the substrate's own line", "eV": {"r²SCAN": -0.08, "HSE06": -0.08, "PBEsol": -0.09}, "initial-state_part_in_r²SCAN_eV": -0.02, "final-state_part_in_r²SCAN_eV": -0.06}], "in_r²SCAN": {"bader_charge_without_and_with_the_hole_e": [-1.61, -0.91], "correction_for_the_hole's_images_already_included_eV": 2.4}}, {"line": "Si 2p3/2", "atom": "Si4", "which_is": "surface Si bonded to H and 3 O", "atoms_like_it_with_itself": 1, "bond_lengths_ang": {"H": [1.46], "O": [1.63, 1.64, 1.65]}, "height_over_the_clean_face's_outermost_heavy_atom_ang": -1.3, "binding_energy_eV": {"r²SCAN": 108.31, "HSE06": 108.36, "PBEsol": 108.13}, "shifts": [{"from": "the substrate's own line", "eV": {"r²SCAN": -0.5, "HSE06": -0.49, "PBEsol": -0.44}, "initial-state_part_in_r²SCAN_eV": -0.59, "final-state_part_in_r²SCAN_eV": 0.09}], "in_r²SCAN": {"bader_charge_without_and_with_the_hole_e": [3.1, 3.01], "correction_for_the_hole's_images_already_included_eV": 2.23}}, {"line": "Si 2p3/2", "atom": "Si5", "which_is": "surface Si bonded to 5 O", "atoms_like_it_with_itself": 1, "bond_lengths_ang": {"O": [1.67, 1.69, 1.73, 1.73, 2.02]}, "height_over_the_clean_face's_outermost_heavy_atom_ang": -2.0, "binding_energy_eV": {"r²SCAN": 109.57, "HSE06": 109.67, "PBEsol": 109.29}, "shifts": [{"from": "the substrate's own line", "eV": {"r²SCAN": 0.76, "HSE06": 0.82, "PBEsol": 0.72}, "initial-state_part_in_r²SCAN_eV": 0.96, "final-state_part_in_r²SCAN_eV": -0.2}], "in_r²SCAN": {"bader_charge_without_and_with_the_hole_e": [3.21, 3.29], "correction_for_the_hole's_images_already_included_eV": 2.16}}, {"line": "O 1s", "atom": "O6", "which_is": "surface O bonded to 3 Si", "atoms_like_it_with_itself": 1, "bond_lengths_ang": {"Si": [1.71, 1.71, 2.02]}, "height_over_the_clean_face's_outermost_heavy_atom_ang": -3.7, "binding_energy_eV": {"r²SCAN": 539.05, "HSE06": 539.05, "PBEsol": 538.99}, "shifts": [{"from": "the substrate's own line", "eV": {"r²SCAN": 0.88, "HSE06": 0.89, "PBEsol": 0.81}, "initial-state_part_in_r²SCAN_eV": 1.38, "final-state_part_in_r²SCAN_eV": -0.5}], "in_r²SCAN": {"bader_charge_without_and_with_the_hole_e": [-1.66, -0.98], "correction_for_the_hole's_images_already_included_eV": 2.09}}], "agreement_of_the_functionals": {"shifts_whose_sign_they_agree_on": 6, "shifts_whose_sign_they_disagree_on": 0, "other_shifts_within_0.1_eV_of_zero_in_one_or_more": 1, "their_mean_span": "0.06 eV, or 13% of the shifts' mean size"}, "clean_face's_top_atoms'_binding_energies_in_r²SCAN_eV": ["O bonded to H and Si, 0.3 Å deep: 538.64", "Si bonded to 4 O, 1.1 Å deep: 109.34", "O bonded to 2 Si, 1.6 Å deep: 537.91"], "structure": {"about": "In Å, with z along the outward normal. The atoms with lines are numbered, and the rest of the species and the slab's nearest atoms follow.", "cell_ang": [[12.048, 0.0, 0.0], [-0.184, 12.041, 0.0], [0.0, 0.0, 23.0]], "atoms": ["Si1 0.00 0.00 0.00", "Cl2 1.71 0.35 1.01", "O3 0.32 -0.17 -1.56", "Si4 1.85 2.62 -2.85", "Si5 -2.43 6.54 -3.55", "O6 -3.40 6.81 -5.30", "Cl -0.92 -1.66 0.73", "Cl -1.26 1.58 0.26", "H 1.35 2.34 -1.51", "O 3.16 3.58 -2.67", "Si -0.24 -1.03 -2.83", "O 0.68 3.43 -3.67", "O 2.30 1.20 -3.57", "O -1.34 5.27 -3.58", "O -3.01 7.84 -2.66", "Si -4.32 5.45 -5.77", "Si -3.87 8.41 -5.70", "O -1.20 7.61 -4.12", "O -3.79 5.57 -3.08", "O -5.62 5.75 -4.87", "O -1.17 7.02 -6.59", "O -2.46 9.15 -5.87", "O -3.40 4.20 -5.40", "O 0.41 -2.49 -2.73", "O 0.23 -0.22 -4.18", "O -1.84 -1.10 -2.73", "O -4.69 8.96 -4.46", "O -4.87 8.29 -6.94", "Si -1.09 8.27 -5.57", "O -4.53 5.33 -7.37", "H -3.55 0.69 -1.05", "Si -4.43 8.59 -2.89"]}, "run_times": ["the ground state of a slab in VASP, in PBEsol and then r²SCAN and then HSE06, with its answer to a field (100 atoms): 812 s on 16 vCPUs (AMD EPYC).", "a core hole of a slab in VASP, in PBEsol and then r²SCAN and then HSE06, 6 runs (100 atoms): 456 to 688 s each on 16 vCPUs (AMD EPYC, Intel Xeon)."]}